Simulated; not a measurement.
{"formula": "GdPdIn", "space_group": "P-62m", "property": "relaxed structure and formation energy", "method": {"name": "r²SCAN", "program": "dft", "known_error": "On alloys and other crystals with few anions or none in our tests, it missed measured formation enthalpies by 0.05 eV per atom and volumes by 1.5% on average. Its competing phases and elements may have used one too. Put on one zero, their energies agreed within 0.13 meV per atom in nine of ten, but about one magnetic run in fifty ended in another state."}, "notes": ["A learned potential took the relaxation's first steps, and DFT finished it. No distortion of lower symmetry was looked for, except any that an order of spins or orbitals brings, so the crystal may be unstable against one.", "The hull is built from a list of measured and predicted phases of these elements, in the same method. Most of those were relaxed by a learned potential and then loosely by DFT, which in a few left the potential's cell as it was.", "In our tests the cohesive energies of 22 transition metals missed by 0.4 eV per atom on average, and a compound carries its elements' errors in proportion.", "The states at the Fermi level are averaged over about 0.1 eV.", "A label such as Pd1 counts that element's sites, in the structure's order.", "Our list of phases has no other structure of this formula, so none was compared.", "r²SCAN can choose the wrong magnetic order in a metal."], "values": {"formation_energy_eV_per_atom": -0.86, "energy_above_hull_meV_per_atom": 0, "cohesive_energy_eV_per_atom": 4.37, "band_gap_eV": 0.0, "states_at_fermi_level_per_eV_per_atom": 0.54, "unenhanced_sommerfeld_coefficient_mJ_per_K2_per_mol_of_atoms": 1.27, "density_g_per_cm3": 9.44, "volume_Å3_per_atom": 22.2, "magnetic_order": "ferromagnetic", "kind_of_order_is_decided_in_this_method": true, "net_moment_μB_per_formula_unit": 7.46, "dimensions_of_bonding": 3, "is_polar": false, "nearest_neighbours_Å": {"Pd–In": 2.77, "Gd–Pd": 3.04}, "neighbours": {"Gd": "5 Pd (4 at 3.04 and 1 at 3.15 Å) and 6 In (2 at 3.23 and 4 at 3.38 Å)", "Pd1": "6 In at 2.77 Å and 3 Gd at 3.15 Å", "Pd2": "3 In at 2.91 Å and 6 Gd at 3.04 Å", "In": "4 Pd (2 at 2.77 and 2 at 2.91 Å), 6 Gd (2 at 3.23 and 4 at 3.38 Å) and 2 In at 3.41 Å"}, "shortest_distances_of_other_pairs_Å": {"Gd–Gd": 3.91, "Pd–Pd": 3.91}, "lowest_mixture_of_other_formulas": [{"formula": "Gd3Pd2In4", "space_group": "P-6", "share_of_atoms": 0.5, "formation_energy_eV_per_atom": -0.777, "structure_is_from": "OQMD"}, {"formula": "Gd2Pd2In", "space_group": "P4/mbm", "share_of_atoms": 0.278, "formation_energy_eV_per_atom": -0.87, "structure_is_from": "the Materials Project"}, {"formula": "GdPd2In", "space_group": "P6_3/mmc", "share_of_atoms": 0.222, "formation_energy_eV_per_atom": -0.837, "structure_is_by_analogy": true}], "energy_above_that_mixture_meV_per_atom": -44}, "structure": {"cell": {"a": 7.685, "c": 3.906}, "sites": [["Gd", "3f", 0.4095, 0, 0], ["Pd", "1a", 0, 0, 0], ["Pd", "2d", "1/3", "2/3", 0.5], ["In", "3g", 0.7441, 0, 0.5]], "relaxed_in": "r²SCAN", "before_relaxation": {"source": "a calculated one from the Materials Project", "space_group": "P-62m", "cell": {"a": 7.705, "c": 3.895}, "sites": [["Gd", "3f", 0.4091, 0, 0], ["Pd", "1a", 0, 0, 0], ["Pd", "2d", "1/3", "2/3", 0.5], ["In", "3g", 0.7434, 0, 0.5]]}}, "measured": ["The measured magnetic order is ferromagnetic, by magnetisation measurements, at low temperature (quoted by Gupta and Suresh, arXiv:1408.3238, 2014).", "The measured Curie temperature is 102 K, by magnetisation measurements (quoted by Gupta and Suresh, arXiv:1408.3238, 2014).", "A real order can be non-collinear, or repeat over a longer distance than any of the few arrangements that are calculated."], "notes_on_the_results": {"notes": ["The formation energy is relative to ferromagnetic hcp Gd, fcc Pd (ferromagnetic in r²SCAN, unlike the real metal; the moments lower it by about 10 meV per atom) and tetragonal In.", "The GdPd₂In in the mixture lies 32 meV per atom below a measured form, which is in space group Fm-3m (COD 1523492).", "The relaxed crystal is itself among the listed phases, one from the Materials Project, and the Materials Project or the COD lists a sample in its space group."]}, "run_times": {"relaxation_and_ground_state": ["r²SCAN single point, 6 runs (9 atoms, spin-polarised): from 22 s (54 k-points) to 70 s (637 k-points) on 4 vCPUs (AMD EPYC), summing to 3.8 min.", "r²SCAN single point, 7 runs (spin-polarised): from 20 s (18 atoms, 5×5×5 k-mesh, light settings) to 81 s (36 atoms, 75 k-points, light settings) on 16 vCPUs, summing to 5.3 min.", "r²SCAN relaxation, 3 runs (9 atoms, spin-polarised): from 23 s (250 k-points, 5 steps) to 90 s (637 k-points, 6 steps) on 16 vCPUs (AMD EPYC), summing to 2.6 min.", "r²SCAN single point with band energies (9 atoms, 637 k-points, bands at 128 k-points, spin-polarised): 63 s on 16 vCPUs (AMD EPYC).", "Together these used 2.6 vCPU-hours."]}}